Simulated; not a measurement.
{"formula": "C3H4Cl2CuN2S", "space_group": "P2_1/c", "property": "orbital make-up of the electronic states", "method": {"name": "r²SCAN+rVV10, with Löwdin's projections of the states", "program": "our DFT code", "known_error": "In our tests on 61 crystals, our DFT code and VASP agreed within 0.05 eV on a centre and 1 point on a share nine times in ten, but another choice of orbitals often changes a share by 10 to 60% of itself, and typically moves a centre by 0.1 eV, or by 0.3 for an early metal's d and 0.7 for a metal's p."}, "notes": ["Our DFT code projects the states on free atoms' orbitals, made orthogonal by Löwdin's method, and our own script averages over energy, so counts and shares are approximate.", "A shell's centre is the mean energy of the middle 80% of its filled states, over all its element's atoms, and its marks are the means around their 10% and 90% points. Its count includes its share of the bonds, so a formally empty shell has one too.", "Energies are from the valence-band top, and states are counted down to −12 eV. A shell may have gaps between its marks, so its centre is a mean and needn't be a level. Weight in a distant band can pull a mark far out, and the centre too.", "The shares of the highest filled and the lowest empty state are means over any states that are degenerate with them. Those within 0.3 eV can differ, since a flatter band nearby can outweigh that state.", "The rest of the states lies in shells that aren't named, such as most elements' outer s, or in no orbital, as between the atoms. Most metals' empty p shells aren't projected on, so their neighbours' counts and shares take in part of that weight.", "The remaining notes are on the crystal's structure and ground state.", "r²SCAN binds monovalent Cu in halides too weakly against divalent Cu and the metal, by 0.3 to 0.5 eV for each Cu atom in our tests against measurement. So it makes the real CuCl, CuBr and CuI unstable, and halides with less Cu too stable.", "Without a U, the gap in r²SCAN+rVV10 of a compound with moments on an open d shell can be several times too narrow.", "r²SCAN+rVV10 can choose the wrong magnetic order, or give one to a crystal that really has none."], "caution": "Some of these results are doubtful; see the notes after them.", "structure": {"cell": {"a": 7.845, "b": 11.911, "c": 7.061, "beta": 100.09}, "sites": [["Cu", "4e", 0.2284, 0.2361, 0.1887], ["C", "4e", 0.203, 0.5521, 0.7496], ["C", "4e", 0.2382, 0.5065, 0.5667], ["C", "4e", 0.293, 0.0238, 0.7507], ["N", "4e", 0.2289, 0.1001, 0.0164], ["N", "4e", 0.256, 0.1163, 0.8329], ["H", "4e", 0.1215, 0.6266, 0.7219], ["H", "4e", 0.139, 0.0106, 0.325], ["H", "4e", 0.3233, 0.5791, 0.841], ["H", "4e", 0.3215, 0.023, 0.6067], ["S", "4e", 0.2923, 0.5921, 0.3906], ["Cl", "4e", 0.0188, 0.1914, 0.4568], ["Cl", "4e", 0.458, 0.1728, 0.4047]], "relaxed_in": "r²SCAN+rVV10", "starting_structure": "a measured one from the Crystallography Open Database"}, "values": {"filled_shells": {"Cu 3d": {"electrons_per_atom": 9.3, "centre_eV": -2.08, "lower_mark_eV": -3.9, "upper_mark_eV": -0.5}, "C 2p": {"electrons_per_atom": 2.7, "centre_eV": -5.26, "lower_mark_eV": -9.2, "upper_mark_eV": -2.0}, "N 2p": {"electrons_per_atom": 3.4, "centre_eV": -5.45, "lower_mark_eV": -10.6, "upper_mark_eV": -1.7}, "H 1s": {"electrons_per_atom": 0.6, "centre_eV": -5.58, "lower_mark_eV": -9.5, "upper_mark_eV": -3.3}, "S 3p": {"electrons_per_atom": 3.6, "centre_eV": -4.07, "lower_mark_eV": -8.6, "upper_mark_eV": -1.8}, "Cl 3p": {"electrons_per_atom": 5.6, "centre_eV": -1.61, "lower_mark_eV": -3.6, "upper_mark_eV": -0.4}}, "shares_within_0.3_eV_of_the_valence_band_top_percent": {"Cl 3p": 47, "Cu 3d": 37, "N 2p": 8, "S 3p": 2, "C 2p": 2, "the rest": 5}, "shares_within_0.3_eV_of_the_conduction_band_bottom_percent": {"Cu 3d": 54, "Cl 3p": 25, "N 2p": 10, "S 3p": 2, "C 2p": 1, "the rest": 8}, "shares_of_the_highest_filled_state_percent": {"Cl 3p": 54, "Cu 3d": 27, "N 2p": 9, "S 3p": 3, "C 2p": 2, "the rest": 5}, "shares_of_the_lowest_empty_state_percent": {"Cu 3d": 56, "Cl 3p": 23, "N 2p": 10, "S 3p": 2, "C 2p": 1, "the rest": 8}}, "ground_state": {"method": "r²SCAN+rVV10", "program": "our DFT code", "energy_above_hull_meV_per_atom": 258, "magnetic_order": "antiferromagnetic"}, "notes_on_the_results": {"notes": ["What a shell has below the lowest energy that is counted, as in the 2s bands of N, O and F, is left out, so its count can be short. That limit may run through a band here, so the marks and centres of N 2p may depend on it."]}, "run_times": {"this_property": ["Our DFT code, r²SCAN+rVV10 single point with density of states (52 atoms, 48 k-points, 280-point k-mesh for the density of states, spin-polarised): 6.9 min on 16 vCPUs (AMD EPYC)."]}}